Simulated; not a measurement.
{"formula": "Mo6GeSi", "space_group": "Pm-3", "property": "plasma frequency and Fermi velocity", "method": {"name": "r²SCAN", "program": "The DFT code and BoltzTraP2 26.3.1", "known_error": "In our tests on 28 metals, its plasma frequencies missed the measured ones by 13% in the median and were mostly too high, most of all in the magnets Fe and FeSn, at 1.7 and 2.6 times the measured."}, "notes": ["BoltzTraP2 interpolated the bands from 121 irreducible k-points. The sums over the Fermi surface are at 300 K, without spin–orbit coupling. The plasma frequency is Drude's, unscreened. All electrons are taken to have one mean free path λ, which isn't calculated. Correlations that make electrons heavier are left out."], "structure": {"cell": {"a": 4.909}, "sites": [["Mo", "6f", 0.2523, 0, 0.5], ["Ge", "1a", 0, 0, 0], ["Si", "1b", 0.5, 0.5, 0.5]], "relaxed_in": "r²SCAN", "starting_structure": "a calculated one from the Open Quantum Materials Database"}, "values": {"plasma_frequency_eV": 5.64, "rms_fermi_velocity_1e5_m_per_s": 6.3, "resistivity_times_mean_free_path_1e-16_ohm_m2": 9.93}, "ground_state": {"method": "r²SCAN", "program": "dft", "energy_above_hull_meV_per_atom": 2, "magnetic_order": "none"}, "notes_on_the_results": {"notes": ["On their own k-mesh, these sums have 0.45 states per eV and atom at the Fermi level."]}, "run_times": {"this_property": ["r²SCAN single point with band energies, 2 runs (8 atoms, 432 k-points): 8 s (bands at 48 k-points) and 13 s (bands at 121 k-points) on 4 vCPUs (AMD EPYC).", "r²SCAN single point with band energies (8 atoms, 432 k-points, bands at 320 k-points): 10 s on 16 vCPUs (AMD EPYC).", "BoltzTraP2, band interpolation and Boltzmann transport, 2 runs (8 atoms, 6 bands): 6 s (48 irreducible k-points) and 6 s (121 irreducible k-points) on 4 vCPUs (AMD EPYC).", "Together these used 4.9 vCPU-minutes."]}}